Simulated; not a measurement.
{"material": "amorphous Al₂SiO₅", "defect": "interstitial Cu", "method": "These results are calculated by density functional theory, in the hybrid HSE06 unless a key names another functional. The film is modelled by 6 periodic cells, with no surface, which were chosen from 8 for a low energy, a wide gap and few dangling bonds. First the learned potential PET-MAD-S 1.6 quenched them from the melt at about 70 K/ps, with springs to keep hot anions from pairing. r²SCAN then aged each by keeping whichever of over 100 local disturbances lowered it, and r²SCAN+rVV10 relaxed it to zero stress. Plain r²SCAN then relaxed its atoms once more. Each site is a random hollow of a cell. The film only relaxes about the defect, and isn't melted or annealed with it, so an impurity that was there during growth may be bonded otherwise. The search can move the defect by a bond or more, and to another place at each charge. Our plane-wave PAW DFT code relaxed each charge at fixed volume and spin, first in r²SCAN (500 eV) from distorted starts and from the neighbouring charges' structures, and then in HSE06 (450 eV) from the best of those, at the k-point (¼, ¼, ¼), with Γ too for the band edges. Spin–orbit coupling and zero-point motion are left out. Charged cells have Kumagai and Oba's correction, and vertical levels that of Gake et al., both in our own code, with the film's dielectric constants from perturbation theory in r²SCAN, at Γ in one to three of its cells.", "known_error": "In our tests, mostly on vacancies, H and main-group guests in oxides and nitrides, a site's thermodynamic level in HSE06 moved by 0.05 eV in VASP at the same structures (root mean square), by 0.2 in a cell four times as large, and by 0.2 with 60% more starts, which moved a mean of six sites by 0.1. Most hardly moved, and a few by 1 eV or more. Those starts moved HSE06's vertical levels by 0.4 eV, and formation energies in both HSE06 and r²SCAN by 0.2, apart from two sites in Si₃N₄. Where we compared them, HSE06's gaps of such cells lay from about 1.5 eV under measured ones (SiO₂ and AlN) to about 1 over (Nb₂O₅), so whether a level near an edge is in a real film's gap isn't settled.", "check_against_measurements": "In HSE06, eleven vertical levels in amorphous oxides were 0.9 eV from measured absorption, photoemission and detrapping energies (root mean square), which misses our bar of 0.6, though an absorption also has the attraction that these leave out. The error in a change was 1.2 eV, against 2.1 for predicting none. HSE06's thermodynamic levels in two silicate glasses failed against redox potentials in melts: under 80% of pairs were in order, and changes were worse than predicting none. A melt compensates each charge and these cells don't, and the errors follow the defect's charge, by about 1 eV for each unit.", "warnings": ["Some of these results are doubtful; see the notes after them."], "definitions": "A level is the Fermi level at which two relaxed charges are equal in energy, whatever barrier lies between them. A vertical level keeps the atoms of its first charge, and has no attraction between electron and hole. Each method's edges are its own highest filled and lowest empty levels of the same cell with nothing added. They can be tail states, and they and the film's own traps can lie on the miscoordinated atoms that a fast quench leaves. U is the level at which a charge gains an electron less that at which it loses one. It is given only at sites where every carrier is on or beside the defect, and the spin on the Cu changes in both steps with no bond between anions made or broken, so its mean needn't be the difference of the mean levels. A carrier counts as spread if under about half of it lies in a sphere of 15 atoms' volume. So small a cell can't hold a shallow, hydrogen-like state. A state with no unpaired electron is spin-restricted. Each method has its own state of each charge, which is the lowest that it found, except that one with a spread carrier has to be 0.7 eV lower to count, and one with a carrier trapped elsewhere 0.5 eV. Charges that weren't tried can be lower, as the film itself can trap further carriers. A bond is any contact within 0.45 Å of the covalent radii's sum that no third atom bridges at over 80°. Formation energies have the Fermi level at the method's own valence edge, and exchange atoms with fcc Cu. They leave out what the glass itself gained, where undoing the defect shows a gain. If the Cu held all the change, its formal valence would be the charge. An atom's spin or share is that in its Voronoi cell.", "charges_tried": ["+2", "+1", "0", "−1"], "charges_left_out_as_too_large_for_the_cell": ["+3"], "site": "2 of 6", "place_angstrom": [0.88, 7.49, 9.94], "the_host_cells_atoms_by_number_of_bonds_in_r2scan": {"Al": {"4": 16, "5": 11, "6": 1}, "O": {"2": 30, "3": 38, "4": 2}, "Si": {"4": 13, "5": 1}}, "structure_before_relaxing_made_from_the_r2scan_host": {"lattice_angstrom": [[11.079, -0.088, 0.298], [-0.092, 10.997, 0.283], [0.301, 0.283, 11.0]], "positions_angstrom": {"Al1": [8.32, 9.48, 2.45], "Al2": [10.05, 2.22, 4.57], "Al3": [3.9, 4.94, 5.6], "Al4": [10.62, 6.99, 7.63], "Al5": [1.14, 9.15, 8.44], "Al6": [11.02, 3.93, 8.86], "Al7": [6.73, 7.76, 1.26], "Al8": [3.5, 9.99, 9.4], "Al9": [7.45, 3.25, 11.13], "Al10": [9.58, 10.1, 8.43], "Al11": [2.56, 9.08, 6.22], "Al12": [9.04, 7.84, 9.87], "Al13": [9.25, 2.22, 7.67], "Al14": [9.83, 6.77, 1.88], "Al15": [8.51, 3.86, 2.86], "Al16": [9.54, 1.32, 1.43], "Al17": [9.08, 5.54, 4.96], "Al18": [2.67, 10.23, 3.21], "Al19": [0.98, 4.23, 3.86], "Al20": [1.66, 1.98, 1.41], "Al21": [7.14, 1.62, 5.82], "Al22": [6.53, 9.28, 9.59], "Al23": [8.64, 0.31, 10.36], "Al24": [6.57, 4.61, 5.22], "Al25": [4.54, 7.04, 9.1], "Al26": [0.09, 7.11, 4.33], "Al27": [6.05, 2.32, 2.96], "Al28": [8.04, 5.15, 8.1], "O29": [1.95, 9.27, 10.18], "O30": [0.46, 5.68, 8.0], "O31": [9.19, 2.15, 3.0], "O32": [6.58, 2.79, 4.61], "O33": [3.12, 4.11, 4.31], "O34": [7.68, 5.02, 3.88], "O35": [10.85, 0.31, 4.79], "O36": [7.87, 5.13, 6.3], "O37": [8.77, 2.04, 11.02], "O38": [8.8, 9.84, 4.04], "O39": [9.01, 0.75, 8.56], "O40": [4.33, 9.93, 3.52], "O41": [2.69, 5.3, 6.7], "O42": [7.09, 3.27, 1.89], "O43": [9.29, 3.86, 8.23], "O44": [2.78, 7.23, 0.8], "O45": [4.39, 2.6, 2.6], "O46": [6.68, 2.18, 7.42], "O47": [2.12, 1.47, 8.75], "O48": [9.19, 9.67, 6.52], "O49": [2.08, 0.93, 2.95], "O50": [10.76, 4.17, 10.54], "O51": [5.41, 6.93, 7.6], "O52": [6.47, 0.67, 2.85], "O53": [2.1, 10.29, 4.94], "O54": [2.97, 2.56, 10.99], "O55": [4.42, 0.45, 9.49], "O56": [5.19, 3.97, 6.36], "O57": [4.92, 6.14, 10.51], "O58": [1.19, 8.13, 6.9], "O59": [0.13, 1.49, 0.96], "O60": [1.9, 1.23, 6.1], "O61": [2.02, 9.55, 1.78], "O62": [4.74, 0.02, 0.97], "O63": [0.26, 10.78, 8.01], "O64": [2.81, 6.72, 8.91], "O65": [0.75, 2.51, 4.41], "O66": [9.88, 6.75, 10.98], "O67": [11.14, 8.75, 4.73], "O68": [10.19, 6.49, 6.04], "O69": [4.82, 8.81, 9.49], "O70": [8.16, 4.76, 10.61], "O71": [8.91, 10.67, 1.36], "O72": [9.78, 6.63, 3.64], "O73": [10.52, 8.4, 8.78], "O74": [4.28, 3.05, 8.61], "O75": [5.27, 7.12, 1.75], "O76": [6.09, 2.35, 10.58], "O77": [10.08, 4.07, 4.4], "O78": [3.99, 8.23, 5.79], "O79": [9.46, 4.86, 1.74], "O80": [6.57, 9.38, 2.09], "O81": [3.86, 5.07, 1.9], "O82": [1.8, 3.55, 2.3], "O83": [0.22, 7.73, 1.23], "O84": [6.73, 8.28, 5.76], "O85": [7.4, 9.39, 8.09], "O86": [1.94, 4.03, 8.9], "O87": [8.38, 7.82, 1.85], "O88": [5.28, 6.05, 5.12], "O89": [7.28, 7.98, 10.51], "O90": [6.83, 10.92, 5.97], "O91": [6.76, 10.86, 10.44], "O92": [8.91, 6.65, 8.48], "O93": [9.09, 9.67, 10.1], "O94": [6.51, 4.49, 8.61], "O95": [1.26, 5.91, 4.01], "O96": [2.74, 9.84, 7.84], "O97": [8.93, 1.95, 5.95], "O98": [11.11, 2.34, 7.89], "Si99": [5.34, 7.43, 6.08], "Si100": [1.15, 1.21, 7.51], "Si101": [1.43, 0.9, 4.54], "Si102": [9.64, 5.13, 11.1], "Si103": [5.55, 0.85, 10.54], "Si104": [7.43, 9.55, 6.48], "Si105": [10.03, 9.82, 5.03], "Si106": [1.62, 8.35, 0.8], "Si107": [2.1, 5.53, 8.14], "Si108": [5.66, 3.39, 7.85], "Si109": [2.92, 2.74, 9.41], "Si110": [3.39, 3.83, 2.73], "Si111": [5.46, 10.49, 2.56], "Si112": [4.12, 6.33, 0.95], "Cu113": [0.88, 7.49, 9.94]}}, "gap_in_hse06_ev": 5.74, "gap_in_r2scan_ev": 4.62, "levels": [{"charges": "+2/+1", "above_valence_edge_in_hse06_ev": 1.4, "below_conduction_edge_in_hse06_ev": 4.34, "above_valence_edge_in_r2scan_ev": 0.54}, {"charges": "+1/0", "above_valence_edge_in_hse06_ev": 4.57, "below_conduction_edge_in_hse06_ev": 1.18, "above_valence_edge_in_r2scan_ev": 3.65}, {"charges": "0/−1", "above_valence_edge_in_hse06_ev": 4.26, "below_conduction_edge_in_hse06_ev": 1.48, "above_valence_edge_in_r2scan_ev": 3.31}, {"charges": "+1/−1", "above_valence_edge_in_hse06_ev": 4.41, "below_conduction_edge_in_hse06_ev": 1.33, "above_valence_edge_in_r2scan_ev": 3.48}], "vertical_levels": [{"from_charge": "+2", "to_charge": "+1", "above_valence_edge_in_hse06_ev": 3.42, "below_conduction_edge_in_hse06_ev": 2.33}, {"from_charge": "+1", "to_charge": "+2", "above_valence_edge_in_hse06_ev": -0.88, "below_conduction_edge_in_hse06_ev": 6.62, "notes_on_hse06": ["Here it lies within the valence band."]}, {"from_charge": "0", "to_charge": "+1", "above_valence_edge_in_hse06_ev": 2.42, "below_conduction_edge_in_hse06_ev": 3.32}, {"from_charge": "0", "to_charge": "−1", "above_valence_edge_in_hse06_ev": 5.8, "below_conduction_edge_in_hse06_ev": -0.06, "notes_on_hse06": ["Here it lies within the conduction band."]}, {"from_charge": "−1", "to_charge": "0", "above_valence_edge_in_hse06_ev": 2.59, "below_conduction_edge_in_hse06_ev": 3.15}], "u_by_charge_in_hse06_ev": {"+1": 3.17, "0": -0.3}, "states_in_hse06": [{"charge": "+2", "unpaired_electrons": 1, "carriers": "on or beside the defect", "lowest_of_the_charges_tried_at_fermi_levels": "below 1.40 eV", "formation_energy_in_r2scan_ev": -1.56, "correction_included_in_hse06_ev": 1.47, "bonds_of_the_added_Cu": "O at 1.88, O at 1.95, O at 1.99, O at 2.11 Å", "atoms_with_most_spin": [{"atom": "Cu113", "spin": 0.72}], "unpaired_electrons_tried_in_either_method": [1], "starts": {"HSE06": 1, "r²SCAN": 17}, "largest_force_ev_per_angstrom": 0.013, "relaxed_positions_of_atoms_that_moved_over_0.15_angstrom": {"Al1": [8.25, 9.35, 2.68], "Al16": [9.57, 1.22, 1.55], "Al23": [8.52, 0.33, 10.15], "O37": [8.76, 1.78, 11.17], "O38": [8.62, 9.66, 4.32], "O40": [4.31, 9.81, 3.39], "O44": [2.62, 7.15, 0.9], "O59": [0.22, 1.15, 1.05], "O61": [1.9, 9.63, 1.71], "O67": [11.12, 8.78, 4.59], "O71": [9.27, 10.47, 1.85], "O75": [5.15, 7.3, 1.65], "O83": [0.06, 8.09, 1.16], "O93": [9.17, 9.75, 10.2], "Cu113": [0.33, 10.45, 12.51]}}, {"charge": "+1", "unpaired_electrons": 0, "carriers": "on or beside the defect", "lowest_of_the_charges_tried_at_fermi_levels": "above 1.40 eV and below 4.41 eV", "formation_energy_in_r2scan_ev": -1.02, "correction_included_in_hse06_ev": 0.45, "bonds_of_the_added_Cu": "O at 1.86, O at 1.93, Al at 2.77 Å", "other_minima": [{"uncorrected_energy_over_this_in_hse06_ev": 0.09, "unpaired_electrons": 0}], "unpaired_electrons_tried_in_either_method": [0, 2], "starts": {"HSE06": 2, "r²SCAN": 19}, "largest_force_ev_per_angstrom": 0.041, "relaxed_positions_of_atoms_that_moved_over_0.15_angstrom": {"O77": [10.26, 4.13, 4.54], "O78": [3.89, 8.11, 5.6], "Cu113": [3.1, 7.3, 15.44]}}, {"charge": "0", "unpaired_electrons": 1, "carriers": "on or beside the defect", "formation_energy_in_r2scan_ev": 2.63, "bonds_of_the_added_Cu": "O at 1.98, Al at 2.84 Å", "atoms_with_most_spin": [{"atom": "Cu113", "spin": 0.45}, {"atom": "Al18", "spin": 0.11, "from_the_added_atom_angstrom": 2.8, "bonds": "O at 1.73, O at 1.74, O at 1.83, O at 1.89, Cu at 2.84 Å"}], "unpaired_electrons_tried_in_either_method": [1], "starts": {"HSE06": 1, "r²SCAN": 25}, "largest_force_ev_per_angstrom": 0.028, "relaxed_positions_of_atoms_that_moved_over_0.15_angstrom": {"Al18": [2.53, 10.07, 3.23], "O44": [2.91, 7.45, 0.81], "O45": [4.43, 2.73, 2.51], "O61": [1.9, 9.72, 1.65], "O75": [5.36, 7.0, 1.78], "O81": [3.63, 5.22, 1.93], "Cu113": [2.92, 7.55, 14.68]}}, {"charge": "−1", "unpaired_electrons": 0, "carriers": "on or beside the defect", "lowest_of_the_charges_tried_at_fermi_levels": "above 4.41 eV", "formation_energy_in_r2scan_ev": 5.94, "correction_included_in_hse06_ev": 0.05, "bonds_of_the_added_Cu": "O at 2.14, Al at 2.38, Al at 2.51, Al at 2.73 Å", "other_minima": [{"uncorrected_energy_over_this_in_hse06_ev": 0.25, "unpaired_electrons": 0}], "unpaired_electrons_tried_in_either_method": [0], "starts": {"HSE06": 2, "r²SCAN": 26}, "largest_force_ev_per_angstrom": 0.018, "relaxed_positions_of_atoms_that_moved_over_0.15_angstrom": {"Al11": [2.52, 8.92, 6.05], "Al18": [2.5, 9.87, 3.3], "Al19": [0.78, 4.11, 3.69], "Al20": [1.7, 1.83, 1.44], "O33": [3.42, 4.1, 4.26], "O38": [8.66, 9.96, 4.09], "O44": [2.93, 7.47, 0.77], "O45": [4.44, 2.72, 2.37], "O51": [5.55, 6.85, 7.68], "O61": [1.91, 9.74, 1.63], "O67": [10.92, 8.76, 4.83], "O75": [5.35, 6.97, 1.81], "O78": [4.15, 8.3, 6.02], "O81": [3.55, 5.21, 1.85], "O95": [1.23, 5.71, 4.02], "Si105": [9.9, 9.89, 5.07], "Cu113": [2.82, 7.68, 14.78]}}], "notes_on_the_results": {"warnings": ["HSE06 often shares a hole between two O in silica, as at five of our six sites of Al there, where spin resonance finds it on one."]}}